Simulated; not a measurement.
{"material": "HfN on α-Ga₂O₃(0001)", "family": "contacts to zinc oxide and gallium oxide", "design": {"semiconductor": "alpha-Ga2O3", "face": "(0001)", "contact": "HfN"}, "name": "HfN on α-Ga₂O₃(0001)", "semiconductor": "alpha-Ga2O3", "semiconductor_face": "(0001)", "contact": "HfN", "contact_structure": "rock salt", "contact_space_group": "Fm-3m", "spin": "none, so any magnetic order is left out", "terminating_element": null, "segregated_element": null, "method": "Periodic cells of alternating semiconductor and contact, each with two interfaces and its own orientation of the contact, which takes the strain. The learned potential PET-MAD chose each cell's endings and arrangement. Our DFT code then relaxed all but the semiconductor's middle in r²SCAN (PAW, 480 eV). A barrier joins r²SCAN's Fermi level to the bulk's HSE06 band edges through the electrostatic potential in that middle, with spin–orbit coupling in the valence edge. It and the interface energy are means of the cell's two interfaces. The interface energy is against the bulk semiconductor and the strained contact, whose strain energy is the learned potential's, at the chemical potentials given, which are in the middle of any range that is left free, and against the pure element for any added atoms. That with no reservoir has each cell at the potentials that favour it least, of those that the two crystals allow. A relaxation has settled once its forces are under 0.12 eV/Å and the next step promises under 0.03 eV, or once they are under 0.35 eV/Å and two steps have gained under 0.03 eV.", "check_against_measurements": {"summary": "This method failed its comparison with measurements on such contacts. Against published electron barriers of 28 contacts on ZnO and β-Ga₂O₃, it was 0.57 eV off (root mean square), and 0.28 eV too low on average. The difference between two contacts was 0.75 eV off, which is worse than the 0.25 eV of predicting none, as it makes barriers vary with the metal far more than measured ones do. Compounds and interface energies are unchecked. That comparison came before the search was made to favour stoichiometric faces, and a rerun of most of its cases was still worse than predicting none. The calculated gaps of ZnO and β-Ga₂O₃ are only 2.50 and 4.19 eV, against a measured 3.35 (as quoted in Allen's thesis, University of Canterbury, 2008) and 4.88 (as quoted by Mock et al., Physical Review B 96, 245205, 2017), so hole barriers are probably too low. So these values are this method's, and aren't known to be a real contact's.", "properties": {}}, "notes": ["every interface is clean and at 0 K; the search lets the outer 3 to 4 Å of each crystal mix, which for a reactive metal can take up most or all of the contact, as that may be only 11 Å thick", "the search is short and can miss the lowest arrangement, and the barriers have no image lowering or band bending", "the k-mesh is shifted to leave out the zone's centre, so states at a band's very edge aren't sampled; a negative barrier means that the Fermi level lies in the band, and its size is rough", "VASP supplied the band edges' small steps from the k-mesh to the true extrema, and the spin–orbit shift", "in choosing the cells, any more or less O than a stoichiometric face has was priced at whichever end of the semiconductor's range of chemical potentials favours it least"], "caution": "Some of these results are doubtful; see the notes after them.", "electron_barrier_eV": 0.13, "hole_barrier_eV": 4.49, "hse06_band_gap_eV": 4.62, "interface_energy_J_per_m2": -2.19, "interface_energy_with_no_reservoir_J_per_m2": 0.32, "values_are": "means over the cells", "cells_without_a_result": 0, "barrier_standard_error_eV": 0.22, "barrier_standard_error_is": "from the difference between a cell's two interfaces", "chemical_potentials_against_the_elements_eV": {"Ga": -2.59, "O": -1.72, "Hf": -1.88, "N": -1.88}, "cells": [{"contact_face": "(111)", "contact_strains_percent": [2.0, 2.0], "area_angstrom2": 64.5, "formula": "Ga54Hf38N35O90", "electron_barrier_eV": 0.05, "hole_barrier_eV": 4.57, "interface_energy_J_per_m2": -2.36, "k_mesh": [4, 4, 1], "largest_force_eV_per_angstrom": 0.063, "relaxation_settled": true, "thickest_mixed_layer_angstrom": 0.0, "contact_atoms": 73, "contact_atoms_over_3.6_angstrom_from_the_semiconductors": 49, "structure_from_the_learned_potential": {"lattice_angstrom": [[0.0, 8.633, 0.0], [-7.476, -4.317, 0.0], [3.254, 5.178, 36.042]], "species": ["Hf", "Hf", "Hf", "Hf", "Hf", "Hf", "Hf", "N", "N", "N", "N", "N", "N", "N", "Hf", "Hf", "Hf", "Hf", "Hf", "O", "O", "O", "O", "O", "O", "O", "O", "O", "Ga", "Ga", "Ga", "Ga", "Ga", "Ga", "O", "O", "O", "O", "O", "O", "O", "O", "O", "Ga", "Ga", "Ga", "Ga", "Ga", "Ga", "O", "O", "O", "O", "O", "O", "O", "O", "O", "Ga", "Ga", "Ga", "Ga", "Ga", "Ga", "O", "O", "O", "O", "O", "O", "O", "O", "O", "Ga", "Ga", "Ga", "Ga", "Ga", "Ga", "O", "O", "O", "O", "O", "O", "O", "O", "O", "Ga", "Ga", "Ga", "Ga", "Ga", "Ga", "O", "O", "O", "O", "O", "O", "O", "O", "O", "Ga", "Ga", "Ga", "Ga", "Ga", "Ga", "O", "O", "O", "O", "O", "O", "O", "O", "O", "Ga", "Ga", "Ga", "Ga", "Ga", "Ga", "O", "O", "O", "O", "O", "O", "O", "O", "O", "Ga", "Ga", "Ga", "Ga", "Ga", "Ga", "O", "O", "O", "O", "O", "O", "O", "O", "O", "Ga", "Ga", "Ga", "Ga", "Ga", "Ga", "O", "O", "O", "O", "O", "O", "O", "O", "O", "Hf", "Hf", "Hf", "Hf", "Hf", "N", "N", "N", "N", "N", "N", "N", "Hf", "Hf", "Hf", "Hf", "Hf", "Hf", "Hf", "N", "N", "N", "N", "N", "N", "N", "Hf", "Hf", "Hf", "Hf", "Hf", "Hf", "Hf", "N", "N", "N", "N", "N", "N", "N", "Hf", "Hf", "Hf", "Hf", "Hf", "Hf", "Hf", "N", "N", "N", "N", "N", "N", "N"], "cartesian_positions_angstrom": [[-7.492, -1.357, -13.157], [-6.491, 4.136, -13.056], [-3.244, 3.66, -13.041], [-5.292, 1.072, -13.053], [-4.317, -1.965, -12.962], [-1.09, 6.042, -12.995], [-2.152, 0.514, -12.948], [-2.514, 7.272, -11.86], [-5.772, -0.776, -11.768], [-1.398, 4.179, -11.865], [-0.39, 1.181, -11.802], [-4.778, 4.77, -11.748], [-6.701, 2.252, -11.758], [-3.519, 1.86, -11.743], [-6.153, -2.67, -10.574], [-7.098, 0.457, -10.601], [-1.754, 2.492, -10.519], [-5.001, 2.9, -10.388], [-2.496, 7.185, -9.802], [-5.927, 4.367, -9.22], [-3.306, 2.872, -9.153], [-5.841, 1.346, -9.205], [-0.972, 4.198, -9.197], [-5.694, -1.52, -8.984], [-0.961, 1.306, -9.064], [-3.471, 5.693, -8.99], [-3.307, 0.117, -8.962], [-0.708, 6.976, -8.969], [-7.477, 4.29, -8.091], [-2.539, 4.294, -8.072], [-4.998, 0.018, -8.085], [-0.045, 5.799, -7.524], [-4.968, -2.817, -7.604], [-2.485, 1.372, -7.625], [-6.687, 2.998, -6.786], [-4.054, 4.329, -6.788], [-4.227, 1.333, -6.787], [-6.557, 0.023, -6.834], [-6.706, -3.012, -6.795], [-1.77, 2.959, -6.797], [-1.756, 5.609, -6.756], [-4.231, -1.292, -6.717], [-1.51, -0.037, -6.757], [-0.017, 2.87, -5.938], [-2.5, -1.442, -5.868], [-4.972, 2.88, -5.906], [-4.976, -0.003, -5.267], [-7.471, -4.31, -5.276], [-2.495, 4.308, -5.268], [-3.238, -0.124, -4.505], [-0.767, 1.574, -4.532], [-3.473, 2.868, -4.522], [-5.734, 4.189, -4.518], [-3.253, 5.882, -4.513], [-5.973, -1.446, -4.537], [-0.749, 4.189, -4.538], [-5.752, 1.564, -4.533], [-0.971, 7.183, -4.525], [-2.492, 1.439, -3.657], [-4.984, -2.878, -3.657], [0.0, 5.755, -3.657], [0.0, 2.878, -3.064], [-2.492, -1.439, -3.064], [-4.984, 2.878, -3.064], [-6.72, 0.128, -2.24], [-1.736, 2.75, -2.24], [-6.498, -2.878, -2.24], [-1.736, 0.128, -2.24], [-4.228, -1.567, -2.24], [-1.513, 5.755, -2.24], [-4.228, 4.445, -2.24], [-6.72, 2.75, -2.24], [-4.005, 1.439, -2.24], [-4.984, 0.0, -1.417], [-7.476, -4.316, -1.417], [-2.492, 4.316, -1.417], [-2.492, 1.439, -0.823], [-4.984, 5.755, -0.823], [-7.476, 1.439, -0.823], [-0.757, 1.311, 0.0], [-5.741, -1.311, 0.0], [-0.979, 4.316, 0.0], [-3.249, 5.627, 0.0], [-0.757, 7.322, 0.0], [-3.471, 0.0, 0.0], [-5.741, 1.311, 0.0], [-3.249, 3.006, 0.0], [-5.963, 4.316, 0.0], [0.0, 2.878, 0.823], [-2.492, -1.439, 0.823], [-4.984, 2.878, 0.823], [-4.984, 0.0, 1.417], [-7.476, -4.316, 1.417], [-2.492, 4.316, 1.417], [-4.228, 1.567, 2.24], [-6.72, -0.128, 2.24], [-4.005, -1.439, 2.24], [-6.72, -2.75, 2.24], [-1.736, -0.128, 2.24], [-6.498, 2.878, 2.24], [-1.736, 5.884, 2.24], [-4.228, 4.188, 2.24], [-1.513, 2.878, 2.24], [-2.492, 1.439, 3.064], [-4.984, -2.878, 3.064], [0.0, 5.755, 3.064], [0.0, 2.878, 3.657], [-2.492, -1.439, 3.657], [-4.984, 2.878, 3.657], [-5.749, -1.572, 4.522], [-3.241, 0.121, 4.518], [-5.96, 1.45, 4.52], [-0.764, 7.067, 4.526], [-5.738, 4.439, 4.528], [-0.973, 1.445, 4.527], [-3.255, 2.748, 4.518], [-0.751, 4.441, 4.514], [-3.472, 5.764, 4.519], [-4.984, -0.0, 5.272], [-7.475, -4.317, 5.312], [-2.493, 4.319, 5.28], [-2.485, 1.436, 5.886], [-4.992, -2.883, 5.895], [-0.001, 5.765, 5.889], [-6.497, 0.01, 6.749], [-4.206, 1.3, 6.76], [-1.745, 2.997, 6.772], [-1.729, 5.619, 6.758], [-6.732, 3.009, 6.794], [-4.018, 4.324, 6.78], [-4.233, -1.326, 6.779], [-1.516, 0.011, 6.789], [-6.719, -3.015, 6.802], [-7.48, -1.427, 7.496], [-2.481, -1.447, 7.513], [-4.982, 2.863, 7.51], [-4.99, -0.0, 8.097], [-2.482, 4.315, 8.123], [-0.021, 8.63, 8.187], [-0.772, 4.214, 9.017], [-5.717, 1.568, 8.971], [-5.998, -1.44, 8.992], [-3.475, 2.919, 9.024], [-3.271, -0.154, 9.036], [-3.239, 5.852, 9.023], [-0.974, 7.161, 9.042], [-0.837, 1.541, 9.074], [-5.766, 4.245, 9.105], [-4.968, -2.82, 9.74], [-7.419, 1.425, 9.852], [-2.579, 1.443, 9.802], [-0.056, 2.884, 10.313], [-2.512, -1.469, 10.333], [-4.984, 2.886, 10.349], [-3.982, 1.44, 11.188], [-6.764, 0.05, 11.219], [-4.294, -1.687, 11.225], [-1.688, 2.846, 11.381], [-1.661, 5.819, 11.417], [-6.64, 2.651, 11.245], [-4.27, 4.266, 11.48], [-1.722, -0.146, 11.467], [-6.864, -2.836, 11.455], [-4.998, -0.011, 12.044], [-0.49, 6.963, 12.76], [-2.499, 4.354, 12.636], [-1.243, 1.357, 12.775], [-5.647, 5.002, 12.856], [-0.783, 5.157, 13.982], [-6.104, 3.248, 14.0], [-3.901, 5.546, 14.004], [-2.67, 2.585, 13.992], [-7.089, -2.402, 14.11], [-4.959, 0.116, 14.097], [-1.688, -0.445, 14.116], [-6.393, 1.385, 15.191], [-5.316, -1.731, 15.247], [-3.168, 0.744, 15.21], [-2.187, 6.303, 15.298], [-0.977, 3.256, 15.292], [-4.242, 3.746, 15.308], [-7.437, -4.2, 15.411], [-6.7, -0.473, 16.545], [-5.625, 5.056, 16.591], [-4.608, 1.926, 16.542], [-1.41, 1.383, 16.582], [-0.344, 6.866, 16.58], [-3.548, -1.079, 16.552], [-2.464, 4.431, 16.551], [-2.823, 2.593, 17.851], [-1.757, -0.493, 17.875], [-0.69, 5.05, 17.854], [-4.958, 0.126, 17.838], [-3.884, 5.669, 17.857], [-7.082, -2.344, 17.874], [-6.022, 3.195, 17.863], [-1.038, 3.194, 19.143], [-7.441, -4.197, 19.15], [-6.386, 1.353, 19.144], [-3.176, 0.745, 19.141], [-2.103, 6.285, 19.146], [-5.301, -1.721, 19.145], [-4.243, 3.823, 19.144], [-4.607, 1.968, 20.421], [-3.525, -1.109, 20.433], [-2.456, 4.435, 20.426], [-6.74, -0.494, 20.449], [-5.666, 5.064, 20.418], [-1.4, 1.35, 20.436], [-0.333, 6.908, 20.44], [-2.799, 2.554, 21.705], [-1.749, -0.5, 21.739], [-0.644, 5.03, 21.743], [-4.998, 0.119, 21.735], [-3.868, 5.703, 21.701], [-7.09, -2.306, 21.739], [-6.057, 3.207, 21.711]]}, "structure_relaxed_in_r2scan": {"lattice_angstrom": [[0.0, 8.633, 0.0], [-7.476, -4.317, 0.0], [3.247, 5.182, 35.968]], "species": ["Hf", "Hf", "Hf", "Hf", "Hf", "Hf", "Hf", "N", "N", "N", "N", "N", "N", "N", "Hf", "Hf", "Hf", "Hf", "Hf", "O", "O", "O", "O", "O", "O", "O", "O", "O", "Ga", "Ga", "Ga", "Ga", "Ga", "Ga", "O", "O", "O", "O", "O", "O", "O", "O", "O", "Ga", "Ga", "Ga", "Ga", "Ga", "Ga", "O", "O", "O", "O", "O", "O", "O", "O", "O", "Ga", "Ga", "Ga", "Ga", "Ga", "Ga", "O", "O", "O", "O", "O", "O", "O", "O", "O", "Ga", "Ga", "Ga", "Ga", "Ga", "Ga", "O", "O", "O", "O", "O", "O", "O", "O", "O", "Ga", "Ga", "Ga", "Ga", "Ga", "Ga", "O", "O", "O", "O", "O", "O", "O", "O", "O", "Ga", "Ga", "Ga", "Ga", "Ga", "Ga", "O", "O", "O", "O", "O", "O", "O", "O", "O", "Ga", "Ga", "Ga", "Ga", "Ga", "Ga", "O", "O", "O", "O", "O", "O", "O", "O", "O", "Ga", "Ga", "Ga", "Ga", "Ga", "Ga", "O", "O", "O", "O", "O", "O", "O", "O", "O", "Ga", "Ga", "Ga", "Ga", "Ga", "Ga", "O", "O", "O", "O", "O", "O", "O", "O", "O", "Hf", "Hf", "Hf", "Hf", "Hf", "N", "N", "N", "N", "N", "N", "N", "Hf", "Hf", "Hf", "Hf", "Hf", "Hf", "Hf", "N", "N", "N", "N", "N", "N", "N", "Hf", "Hf", "Hf", "Hf", "Hf", "Hf", "Hf", "N", "N", "N", "N", "N", "N", "N", "Hf", "Hf", "Hf", "Hf", "Hf", "Hf", "Hf", "N", "N", "N", "N", "N", "N", "N"], "cartesian_positions_angstrom": [[-7.478, -1.406, -13.134], [-6.509, 4.068, -12.982], [-3.201, 3.597, -13.02], [-5.285, 0.978, -12.996], [-4.315, -2.04, -12.941], [-1.05, 5.948, -12.945], [-2.146, 0.457, -12.907], [-2.503, 7.217, -11.856], [-5.731, -0.833, -11.755], [-1.397, 4.116, -11.766], [-0.37, 1.102, -11.781], [-4.779, 4.701, -11.71], [-6.666, 2.201, -11.705], [-3.536, 1.805, -11.716], [-6.162, -2.657, -10.536], [-7.08, 0.359, -10.546], [-1.739, 2.381, -10.533], [-4.983, 2.889, -10.38], [-2.496, 7.2, -9.792], [-5.859, 4.407, -9.113], [-3.236, 2.881, -9.103], [-5.867, 1.368, -9.11], [-0.85, 4.438, -8.935], [-5.688, -1.488, -8.926], [-0.944, 1.354, -8.942], [-3.448, 5.719, -8.94], [-3.296, 0.133, -8.939], [-0.733, 7.101, -8.946], [-7.455, 4.298, -8.056], [-2.522, 4.312, -8.046], [-4.981, 0.034, -8.052], [-0.048, 5.744, -7.627], [-4.972, -2.828, -7.626], [-2.46, 1.404, -7.625], [-6.716, 2.968, -6.745], [-4.044, 4.335, -6.741], [-4.198, 1.338, -6.743], [-6.507, 0.039, -6.722], [-6.686, -3.017, -6.722], [-1.765, 2.98, -6.72], [-1.739, 5.627, -6.681], [-4.226, -1.306, -6.677], [-1.511, -0.004, -6.684], [-0.001, 2.878, -5.938], [-2.493, -1.438, -5.873], [-4.986, 2.88, -5.918], [-4.987, -0.002, -5.276], [-7.477, -4.312, -5.278], [-2.489, 4.314, -5.273], [-3.252, -0.126, -4.466], [-0.756, 1.574, -4.482], [-3.476, 2.881, -4.48], [-5.741, 4.184, -4.483], [-3.248, 5.88, -4.466], [-5.97, -1.441, -4.481], [-0.751, 4.184, -4.483], [-5.737, 1.57, -4.482], [-0.976, 7.197, -4.467], [-2.492, 1.439, -3.657], [-4.984, -2.878, -3.657], [0.0, 5.755, -3.657], [0.0, 2.878, -3.064], [-2.492, -1.439, -3.064], [-4.984, 2.878, -3.064], [-6.72, 0.128, -2.24], [-1.736, 2.75, -2.24], [-6.498, -2.878, -2.24], [-1.736, 0.128, -2.24], [-4.228, -1.567, -2.24], [-1.513, 5.755, -2.24], [-4.228, 4.445, -2.24], [-6.72, 2.75, -2.24], [-4.005, 1.439, -2.24], [-4.984, 0.0, -1.417], [-7.476, -4.316, -1.417], [-2.492, 4.316, -1.417], [-2.492, 1.439, -0.823], [-4.984, 5.755, -0.823], [-7.476, 1.439, -0.823], [-0.757, 1.311, 0.0], [-5.741, -1.311, 0.0], [-0.979, 4.316, 0.0], [-3.249, 5.627, 0.0], [-0.757, 7.322, 0.0], [-3.471, 0.0, 0.0], [-5.741, 1.311, 0.0], [-3.249, 3.006, 0.0], [-5.963, 4.316, 0.0], [0.0, 2.878, 0.823], [-2.492, -1.439, 0.823], [-4.984, 2.878, 0.823], [-4.984, 0.0, 1.417], [-7.476, -4.316, 1.417], [-2.492, 4.316, 1.417], [-4.228, 1.567, 2.24], [-6.72, -0.128, 2.24], [-4.005, -1.439, 2.24], [-6.72, -2.75, 2.24], [-1.736, -0.128, 2.24], [-6.498, 2.878, 2.24], [-1.736, 5.884, 2.24], [-4.228, 4.188, 2.24], [-1.513, 2.878, 2.24], [-2.492, 1.439, 3.064], [-4.984, -2.878, 3.064], [0.0, 5.755, 3.064], [0.0, 2.878, 3.657], [-2.492, -1.439, 3.657], [-4.984, 2.878, 3.657], [-5.742, -1.568, 4.477], [-3.246, 0.131, 4.475], [-5.965, 1.443, 4.475], [-0.758, 7.07, 4.485], [-5.741, 4.446, 4.483], [-0.977, 1.441, 4.483], [-3.248, 2.752, 4.48], [-0.758, 4.448, 4.479], [-3.471, 5.756, 4.479], [-4.984, 0.004, 5.283], [-7.476, -4.313, 5.319], [-2.492, 4.32, 5.305], [-2.485, 1.447, 5.897], [-4.986, -2.878, 5.898], [-0.007, 5.768, 5.898], [-6.504, 0.006, 6.696], [-4.224, 1.321, 6.698], [-1.734, 3.022, 6.718], [-1.744, 5.632, 6.724], [-6.724, 3.018, 6.723], [-4.002, 4.318, 6.723], [-4.223, -1.306, 6.699], [-1.509, 0.01, 6.726], [-6.72, -3.005, 6.726], [-7.476, -1.431, 7.512], [-2.493, -1.428, 7.519], [-4.986, 2.882, 7.516], [-4.985, 0.012, 8.1], [-2.495, 4.331, 8.16], [-0.002, 8.646, 8.184], [-0.765, 4.244, 8.982], [-5.735, 1.578, 8.912], [-5.967, -1.421, 8.916], [-3.433, 2.875, 8.983], [-3.254, -0.119, 8.923], [-3.284, 5.873, 8.988], [-0.972, 7.172, 8.965], [-0.794, 1.591, 8.962], [-5.716, 4.229, 8.965], [-5.024, -2.825, 9.864], [-7.427, 1.463, 9.861], [-2.507, 1.406, 9.869], [-0.026, 2.916, 10.286], [-2.502, -1.449, 10.295], [-4.955, 2.908, 10.291], [-4.027, 1.497, 11.177], [-6.744, 0.103, 11.176], [-4.19, -1.551, 11.187], [-1.623, 2.82, 11.345], [-1.612, 5.859, 11.356], [-6.626, 2.745, 11.162], [-4.245, 4.341, 11.351], [-1.783, 0.069, 11.179], [-6.546, -2.781, 11.172], [-4.988, 0.026, 12.031], [-0.398, 6.909, 12.774], [-2.492, 4.355, 12.619], [-1.304, 1.277, 12.776], [-5.718, 4.899, 12.789], [-0.8, 5.07, 13.948], [-6.079, 3.155, 14.002], [-3.92, 5.461, 13.96], [-2.688, 2.559, 13.951], [-7.102, -2.464, 14.016], [-4.966, 0.049, 14.096], [-1.735, -0.534, 14.006], [-6.414, 1.327, 15.181], [-5.325, -1.821, 15.154], [-3.156, 0.678, 15.181], [-2.194, 6.284, 15.231], [-0.955, 3.195, 15.223], [-4.269, 3.672, 15.264], [-7.461, -4.271, 15.381], [-6.715, -0.542, 16.541], [-5.619, 5.012, 16.536], [-4.598, 1.868, 16.528], [-1.435, 1.348, 16.514], [-0.348, 6.79, 16.528], [-3.592, -1.16, 16.531], [-2.464, 4.362, 16.511], [-2.791, 2.52, 17.838], [-1.73, -0.564, 17.82], [-0.732, 5.019, 17.83], [-4.952, 0.076, 17.766], [-3.879, 5.6, 17.834], [-7.1, -2.457, 17.793], [-6.051, 3.158, 17.799], [-1.008, 3.162, 19.106], [-7.437, -4.246, 19.158], [-6.367, 1.276, 19.11], [-3.218, 0.661, 19.104], [-2.112, 6.226, 19.101], [-5.33, -1.767, 19.101], [-4.256, 3.748, 19.057], [-4.599, 1.96, 20.416], [-3.485, -1.198, 20.384], [-2.485, 4.392, 20.397], [-6.746, -0.577, 20.441], [-5.65, 4.983, 20.409], [-1.429, 1.302, 20.369], [-0.35, 6.852, 20.38], [-2.79, 2.466, 21.692], [-1.754, -0.538, 21.7], [-0.619, 4.982, 21.685], [-4.987, 0.052, 21.669], [-3.884, 5.659, 21.677], [-7.101, -2.368, 21.684], [-6.074, 3.127, 21.676]]}}, {"contact_face": "(111)", "contact_strains_percent": [2.0, 2.0], "area_angstrom2": 64.5, "formula": "Ga54Hf37N35O90", "electron_barrier_eV": 0.21, "hole_barrier_eV": 4.42, "interface_energy_J_per_m2": -2.02, "rough_electron_barriers_at_the_semiconductors_upper_and_lower_faces_from_the_field_in_its_middle_eV": [-0.23, 0.65], "k_mesh": [4, 4, 1], "largest_force_eV_per_angstrom": 0.117, "relaxation_settled": true, "thickest_mixed_layer_angstrom": 0.0, "contact_atoms": 72, "contact_atoms_over_3.6_angstrom_from_the_semiconductors": 49, "structure_from_the_learned_potential": {"lattice_angstrom": [[0.0, 8.633, 0.0], [-7.476, -4.317, 0.0], [-2.313, -1.806, 36.103]], "species": ["Hf", "Hf", "Hf", "Hf", "Hf", "Hf", "Hf", "N", "N", "N", "N", "N", "N", "N", "Hf", "Hf", "Hf", "Hf", "O", "O", "O", "O", "O", "O", "O", "O", "O", "Ga", "Ga", "Ga", "Ga", "Ga", "Ga", "O", "O", "O", "O", "O", "O", "O", "O", "O", "Ga", "Ga", "Ga", "Ga", "Ga", "Ga", "O", "O", "O", "O", "O", "O", "O", "O", "O", "Ga", "Ga", "Ga", "Ga", "Ga", "Ga", "O", "O", "O", "O", "O", "O", "O", "O", "O", "Ga", "Ga", "Ga", "Ga", "Ga", "Ga", "O", "O", "O", "O", "O", "O", "O", "O", "O", "Ga", "Ga", "Ga", "Ga", "Ga", "Ga", "O", "O", "O", "O", "O", "O", "O", "O", "O", "Ga", "Ga", "Ga", "Ga", "Ga", "Ga", "O", "O", "O", "O", "O", "O", "O", "O", "O", "Ga", "Ga", "Ga", "Ga", "Ga", "Ga", "O", "O", "O", "O", "O", "O", "O", "O", "O", "Ga", "Ga", "Ga", "Ga", "Ga", "Ga", "O", "O", "O", "O", "O", "O", "O", "O", "O", "Ga", "Ga", "Ga", "Ga", "Ga", "Ga", "O", "O", "O", "O", "O", "O", "O", "O", "O", "Hf", "Hf", "Hf", "Hf", "Hf", "N", "N", "N", "N", "N", "N", "N", "Hf", "Hf", "Hf", "Hf", "Hf", "Hf", "Hf", "N", "N", "N", "N", "N", "N", "N", "Hf", "Hf", "Hf", "Hf", "Hf", "Hf", "Hf", "N", "N", "N", "N", "N", "N", "N", "Hf", "Hf", "Hf", "Hf", "Hf", "Hf", "Hf", "N", "N", "N", "N", "N", "N", "N"], "cartesian_positions_angstrom": [[-5.793, -1.103, -13.043], [-2.661, 6.81, -12.968], [-6.917, 2.054, -12.95], [-4.772, 4.467, -12.963], [-0.582, 0.681, -12.891], [-1.652, 3.775, -12.816], [-3.695, 1.258, -12.815], [-4.484, -2.359, -11.899], [-3.484, 3.144, -11.845], [-2.301, -0.061, -11.833], [-5.538, 0.827, -11.834], [-1.142, 5.614, -11.769], [-0.061, 2.7, -11.755], [-6.462, 3.892, -11.751], [-7.119, 0.173, -10.435], [-6.402, -2.878, -10.375], [-4.839, 2.809, -10.127], [-2.428, -1.345, -9.907], [-5.83, -1.209, -9.394], [-0.566, 1.192, -9.312], [-5.92, 1.397, -9.14], [-5.606, 4.365, -9.04], [-3.255, 2.785, -8.965], [-0.742, 7.126, -8.956], [-3.295, 0.118, -8.948], [-3.414, 5.806, -8.952], [-0.85, 4.529, -8.916], [-2.492, 4.297, -8.1], [-5.003, -0.011, -8.079], [-7.466, 4.3, -8.02], [-2.536, 1.449, -7.675], [-0.077, 5.774, -7.574], [-4.843, 5.692, -7.534], [-6.618, -2.978, -6.836], [-1.701, 2.948, -6.812], [-6.515, 0.018, -6.798], [-4.246, -1.319, -6.776], [-1.515, 0.054, -6.761], [-6.706, 2.987, -6.759], [-4.241, 1.304, -6.76], [-3.969, 4.268, -6.717], [-1.758, 5.644, -6.686], [0.009, 2.861, -5.948], [-2.493, -1.405, -5.888], [-4.977, 2.848, -5.887], [-4.998, 0.002, -5.28], [-7.472, -4.32, -5.246], [-2.48, 4.327, -5.264], [-3.249, -0.124, -4.518], [-0.749, 1.57, -4.519], [-3.462, 2.87, -4.503], [-5.731, 4.19, -4.516], [-3.261, 5.896, -4.497], [-5.965, -1.448, -4.526], [-0.74, 4.184, -4.516], [-5.749, 1.57, -4.505], [-0.977, 7.197, -4.5], [-2.492, 1.439, -3.657], [-4.984, -2.878, -3.657], [0.0, 5.755, -3.657], [0.0, 2.878, -3.064], [-2.492, -1.439, -3.064], [-4.984, 2.878, -3.064], [-6.72, 0.128, -2.24], [-1.736, 2.75, -2.24], [-6.498, -2.878, -2.24], [-1.736, 0.128, -2.24], [-4.228, -1.567, -2.24], [-1.513, 5.755, -2.24], [-4.228, 4.445, -2.24], [-6.72, 2.75, -2.24], [-4.005, 1.439, -2.24], [-4.984, 0.0, -1.417], [-7.476, -4.316, -1.417], [-2.492, 4.316, -1.417], [-2.492, 1.439, -0.823], [-4.984, 5.755, -0.823], [-7.476, 1.439, -0.823], [-0.757, 1.311, 0.0], [-5.741, -1.311, 0.0], [-0.979, 4.316, 0.0], [-3.249, 5.627, 0.0], [-0.757, 7.322, 0.0], [-3.471, 0.0, 0.0], [-5.741, 1.311, 0.0], [-3.249, 3.006, 0.0], [-5.963, 4.316, 0.0], [0.0, 2.878, 0.823], [-2.492, -1.439, 0.823], [-4.984, 2.878, 0.823], [-4.984, 0.0, 1.417], [-7.476, -4.316, 1.417], [-2.492, 4.316, 1.417], [-4.228, 1.567, 2.24], [-6.72, -0.128, 2.24], [-4.005, -1.439, 2.24], [-6.72, -2.75, 2.24], [-1.736, -0.128, 2.24], [-6.498, 2.878, 2.24], [-1.736, 5.884, 2.24], [-4.228, 4.188, 2.24], [-1.513, 2.878, 2.24], [-2.492, 1.439, 3.064], [-4.984, -2.878, 3.064], [0.0, 5.755, 3.064], [0.0, 2.878, 3.657], [-2.492, -1.439, 3.657], [-4.984, 2.878, 3.657], [-5.755, -1.571, 4.523], [-3.245, 0.127, 4.53], [-5.954, 1.441, 4.543], [-0.76, 7.07, 4.52], [-5.73, 4.438, 4.523], [-0.978, 1.455, 4.534], [-3.255, 2.747, 4.53], [-0.744, 4.435, 4.533], [-3.464, 5.766, 4.521], [-4.982, -0.015, 5.296], [-7.476, -4.31, 5.286], [-2.489, 4.321, 5.29], [-2.512, 1.434, 5.89], [-4.96, -2.876, 5.887], [0.004, 5.768, 5.891], [-6.684, -3.024, 6.76], [-1.705, 5.631, 6.765], [-1.758, 3.005, 6.795], [-1.518, 0.026, 6.787], [-6.725, 3.005, 6.779], [-3.981, 4.329, 6.774], [-4.252, -1.295, 6.752], [-6.509, 0.013, 6.811], [-4.227, 1.349, 6.829], [-0.002, 2.848, 7.425], [-2.507, 7.191, 7.518], [-4.994, 2.93, 7.52], [-7.441, 4.308, 8.14], [-2.436, 4.338, 8.148], [-5.033, 0.046, 8.161], [-0.698, 1.643, 8.952], [-0.938, 7.269, 9.065], [-3.19, 5.869, 8.958], [-0.735, 4.266, 9.114], [-5.708, 4.234, 9.025], [-5.864, -1.452, 9.089], [-5.78, 1.567, 9.145], [-3.296, -0.117, 8.964], [-3.4, 2.916, 9.154], [-2.431, 1.404, 9.609], [-0.054, 5.843, 10.049], [-4.846, -2.843, 9.873], [-7.378, -1.347, 10.214], [-2.453, -1.3, 10.359], [-4.989, 2.889, 10.35], [-1.506, 5.958, 11.3], [-1.886, 0.358, 11.11], [-1.944, 3.206, 11.784], [-4.759, 4.438, 11.433], [-6.65, 2.738, 11.494], [-3.952, -1.887, 11.316], [-7.094, -2.584, 11.584], [-6.761, 0.032, 11.51], [-4.194, 1.647, 11.596], [-2.994, 5.064, 12.237], [-6.749, 4.421, 12.762], [-5.772, 1.337, 12.87], [-2.603, 1.155, 12.817], [-0.253, 3.215, 13.01], [-1.058, -0.295, 13.976], [-5.462, 3.209, 14.096], [-4.204, 0.303, 14.074], [-2.04, 2.61, 14.287], [0.06, 5.009, 14.192], [-6.438, -2.376, 14.199], [-3.162, 5.65, 14.208], [-2.798, -1.053, 15.201], [-4.97, 5.088, 15.321], [-7.17, 2.613, 15.404], [-1.745, 4.474, 15.423], [-5.957, -0.496, 15.453], [-3.933, 2.074, 15.463], [-0.684, 1.356, 15.498], [-3.544, 3.888, 16.68], [-4.54, -1.719, 16.626], [-6.71, 4.447, 16.684], [-1.451, 6.344, 16.647], [-5.701, 1.397, 16.668], [-0.306, 3.239, 16.708], [-2.512, 0.75, 16.664], [-6.373, -2.322, 17.99], [0.026, 5.093, 17.979], [-2.116, 2.617, 17.999], [-4.256, 0.155, 17.97], [-1.058, -0.467, 17.966], [-3.182, 5.712, 17.954], [-5.325, 3.23, 17.98], [-4.948, 5.081, 19.261], [-6.035, -0.47, 19.264], [-0.69, 1.382, 19.264], [-2.83, -1.067, 19.257], [-7.095, 2.614, 19.266], [-1.754, 4.476, 19.267], [-3.898, 2.002, 19.276], [-0.337, 3.244, 20.5], [-1.408, 6.341, 20.502], [-3.528, 3.846, 20.519], [-5.673, 1.361, 20.531], [-2.478, 0.775, 20.52], [-4.602, -1.7, 20.524], [-6.74, 4.468, 20.489], [-6.359, -2.298, 21.831], [0.017, 5.074, 21.822], [-2.13, 2.634, 21.843], [-4.251, 0.139, 21.914], [-1.081, -0.453, 21.829], [-3.176, 5.726, 21.859], [-5.289, 3.183, 21.842]]}, "structure_relaxed_in_r2scan": {"lattice_angstrom": [[0.0, 8.633, 0.0], [-7.476, -4.317, 0.0], [-2.297, -1.974, 35.874]], "species": ["Hf", "Hf", "Hf", "Hf", "Hf", "Hf", "Hf", "N", "N", "N", "N", "N", "N", "N", "Hf", "Hf", "Hf", "Hf", "O", "O", "O", "O", "O", "O", "O", "O", "O", "Ga", "Ga", "Ga", "Ga", "Ga", "Ga", "O", "O", "O", "O", "O", "O", "O", "O", "O", "Ga", "Ga", "Ga", "Ga", "Ga", "Ga", "O", "O", "O", "O", "O", "O", "O", "O", "O", "Ga", "Ga", "Ga", "Ga", "Ga", "Ga", "O", "O", "O", "O", "O", "O", "O", "O", "O", "Ga", "Ga", "Ga", "Ga", "Ga", "Ga", "O", "O", "O", "O", "O", "O", "O", "O", "O", "Ga", "Ga", "Ga", "Ga", "Ga", "Ga", "O", "O", "O", "O", "O", "O", "O", "O", "O", "Ga", "Ga", "Ga", "Ga", "Ga", "Ga", "O", "O", "O", "O", "O", "O", "O", "O", "O", "Ga", "Ga", "Ga", "Ga", "Ga", "Ga", "O", "O", "O", "O", "O", "O", "O", "O", "O", "Ga", "Ga", "Ga", "Ga", "Ga", "Ga", "O", "O", "O", "O", "O", "O", "O", "O", "O", "Ga", "Ga", "Ga", "Ga", "Ga", "Ga", "O", "O", "O", "O", "O", "O", "O", "O", "O", "Hf", "Hf", "Hf", "Hf", "Hf", "N", "N", "N", "N", "N", "N", "N", "Hf", "Hf", "Hf", "Hf", "Hf", "Hf", "Hf", "N", "N", "N", "N", "N", "N", "N", "Hf", "Hf", "Hf", "Hf", "Hf", "Hf", "Hf", "N", "N", "N", "N", "N", "N", "N", "Hf", "Hf", "Hf", "Hf", "Hf", "Hf", "Hf", "N", "N", "N", "N", "N", "N", "N"], "cartesian_positions_angstrom": [[-5.784, -1.036, -12.958], [-2.65, 6.914, -12.952], [-6.927, 2.165, -12.869], [-4.77, 4.584, -12.872], [-0.54, 0.774, -12.894], [-1.68, 3.841, -12.755], [-3.66, 1.322, -12.715], [-4.457, -2.264, -11.785], [-3.496, 3.225, -11.777], [-2.291, 0.023, -11.765], [-5.521, 0.962, -11.691], [-1.14, 5.697, -11.678], [-0.08, 2.802, -11.651], [-6.445, 3.958, -11.613], [-7.157, 0.246, -10.401], [-6.551, -2.827, -10.281], [-4.925, 2.842, -10.153], [-2.463, -1.389, -9.946], [-5.864, -1.216, -9.289], [-0.707, 1.271, -9.11], [-5.961, 1.434, -9.02], [-5.692, 4.414, -8.937], [-3.328, 2.8, -8.94], [-0.791, 7.136, -8.918], [-3.302, 0.078, -8.934], [-3.43, 5.797, -8.893], [-0.862, 4.514, -8.844], [-2.528, 4.285, -8.096], [-4.991, 0.013, -8.067], [-7.472, 4.263, -7.977], [-2.44, 1.446, -7.822], [-0.074, 5.764, -7.57], [-4.877, 5.693, -7.542], [-6.634, -3.0, -6.738], [-1.727, 2.95, -6.772], [-6.512, 0.018, -6.731], [-4.265, -1.333, -6.728], [-1.515, 0.05, -6.705], [-6.718, 2.971, -6.693], [-4.203, 1.286, -6.733], [-3.986, 4.289, -6.666], [-1.748, 5.646, -6.634], [-0.007, 2.863, -5.951], [-2.5, -1.398, -5.901], [-4.955, 2.824, -5.905], [-4.996, -0.002, -5.296], [-7.468, -4.315, -5.243], [-2.483, 4.328, -5.278], [-3.254, -0.133, -4.481], [-0.748, 1.572, -4.477], [-3.463, 2.875, -4.471], [-5.735, 4.181, -4.469], [-3.255, 5.893, -4.461], [-5.968, -1.439, -4.481], [-0.751, 4.179, -4.479], [-5.737, 1.565, -4.472], [-0.977, 7.206, -4.457], [-2.492, 1.439, -3.657], [-4.984, -2.878, -3.657], [0.0, 5.755, -3.657], [0.0, 2.878, -3.064], [-2.492, -1.439, -3.064], [-4.984, 2.878, -3.064], [-6.72, 0.128, -2.24], [-1.736, 2.75, -2.24], [-6.498, -2.878, -2.24], [-1.736, 0.128, -2.24], [-4.228, -1.567, -2.24], [-1.513, 5.755, -2.24], [-4.228, 4.445, -2.24], [-6.72, 2.75, -2.24], [-4.005, 1.439, -2.24], [-4.984, 0.0, -1.417], [-7.476, -4.316, -1.417], [-2.492, 4.316, -1.417], [-2.492, 1.439, -0.823], [-4.984, 5.755, -0.823], [-7.476, 1.439, -0.823], [-0.757, 1.311, 0.0], [-5.741, -1.311, 0.0], [-0.979, 4.316, 0.0], [-3.249, 5.627, 0.0], [-0.757, 7.322, 0.0], [-3.471, 0.0, 0.0], [-5.741, 1.311, 0.0], [-3.249, 3.006, 0.0], [-5.963, 4.316, 0.0], [0.0, 2.878, 0.823], [-2.492, -1.439, 0.823], [-4.984, 2.878, 0.823], [-4.984, 0.0, 1.417], [-7.476, -4.316, 1.417], [-2.492, 4.316, 1.417], [-4.228, 1.567, 2.24], [-6.72, -0.128, 2.24], [-4.005, -1.439, 2.24], [-6.72, -2.75, 2.24], [-1.736, -0.128, 2.24], [-6.498, 2.878, 2.24], [-1.736, 5.884, 2.24], [-4.228, 4.188, 2.24], [-1.513, 2.878, 2.24], [-2.492, 1.439, 3.064], [-4.984, -2.878, 3.064], [0.0, 5.755, 3.064], [0.0, 2.878, 3.657], [-2.492, -1.439, 3.657], [-4.984, 2.878, 3.657], [-5.744, -1.564, 4.488], [-3.252, 0.136, 4.483], [-5.96, 1.443, 4.486], [-0.759, 7.071, 4.486], [-5.74, 4.45, 4.482], [-0.979, 1.445, 4.484], [-3.255, 2.749, 4.488], [-0.756, 4.45, 4.48], [-3.472, 5.758, 4.482], [-4.985, 0.003, 5.304], [-7.478, -4.309, 5.302], [-2.492, 4.32, 5.296], [-2.505, 1.443, 5.9], [-4.977, -2.865, 5.9], [-0.003, 5.774, 5.894], [-6.716, -2.999, 6.714], [-1.741, 5.638, 6.704], [-1.751, 3.028, 6.705], [-1.517, 0.015, 6.723], [-6.719, 3.024, 6.715], [-4.008, 4.326, 6.73], [-4.226, -1.286, 6.715], [-6.492, 0.021, 6.722], [-4.236, 1.334, 6.746], [-0.008, 2.894, 7.441], [-2.492, 7.2, 7.526], [-5.002, 2.908, 7.519], [-7.467, 4.337, 8.159], [-2.5, 4.364, 8.145], [-4.984, 0.02, 8.16], [-0.789, 1.624, 8.886], [-0.943, 7.198, 8.939], [-3.283, 5.894, 8.944], [-0.735, 4.264, 8.928], [-5.745, 4.238, 8.994], [-5.922, -1.431, 8.975], [-5.763, 1.573, 9.001], [-3.264, -0.075, 8.985], [-3.432, 2.898, 9.023], [-2.46, 1.468, 9.865], [-0.006, 5.787, 9.963], [-5.027, -2.802, 10.023], [-7.508, -1.378, 10.135], [-2.444, -1.376, 10.272], [-4.962, 2.859, 10.264], [-1.467, 5.843, 11.172], [-1.661, 0.145, 11.084], [-1.668, 2.888, 11.305], [-4.617, 4.323, 11.37], [-6.584, 2.65, 11.334], [-3.892, -1.911, 11.359], [-6.662, -2.679, 11.261], [-6.721, -0.001, 11.332], [-4.029, 1.517, 11.376], [-2.949, 5.042, 12.165], [-6.817, 4.367, 12.61], [-5.674, 1.229, 12.728], [-2.464, 0.93, 12.786], [-0.161, 3.054, 12.838], [-1.028, -0.458, 13.959], [-5.457, 3.098, 13.932], [-4.179, 0.191, 13.967], [-2.061, 2.58, 14.026], [0.122, 4.912, 14.016], [-6.392, -2.481, 14.041], [-3.129, 5.577, 14.124], [-2.801, -1.155, 15.095], [-4.984, 4.991, 15.179], [-7.179, 2.519, 15.214], [-1.681, 4.339, 15.241], [-5.906, -0.598, 15.296], [-3.888, 2.0, 15.307], [-0.668, 1.321, 15.367], [-3.512, 3.814, 16.548], [-4.512, -1.817, 16.515], [-6.701, 4.325, 16.53], [-1.409, 6.249, 16.532], [-5.672, 1.325, 16.527], [-0.315, 3.177, 16.579], [-2.478, 0.659, 16.526], [-6.399, -2.396, 17.802], [0.072, 4.978, 17.825], [-2.118, 2.504, 17.85], [-4.234, 0.054, 17.831], [-1.012, -0.523, 17.836], [-3.165, 5.618, 17.775], [-5.304, 3.137, 17.821], [-4.944, 5.0, 19.093], [-6.0, -0.561, 19.125], [-0.678, 1.327, 19.134], [-2.813, -1.167, 19.094], [-7.091, 2.51, 19.091], [-1.726, 4.404, 19.112], [-3.884, 1.92, 19.123], [-0.292, 3.156, 20.37], [-1.411, 6.301, 20.404], [-3.488, 3.765, 20.404], [-5.649, 1.321, 20.405], [-2.451, 0.687, 20.399], [-4.568, -1.777, 20.417], [-6.737, 4.377, 20.374], [-6.369, -2.348, 21.69], [0.009, 4.988, 21.652], [-2.103, 2.562, 21.697], [-4.271, 0.076, 21.743], [-1.026, -0.518, 21.707], [-3.16, 5.6, 21.68], [-5.28, 3.092, 21.709]]}}], "notes_on_the_results": {"notes": ["in cells 1 and 2 the two interfaces together hold much more O than the semiconductor's formula gives, as the search could add and remove atoms; a real contact with less O to draw on could have another barrier", "at electron barriers under 0.27 eV the Fermi level is inside r²SCAN's own conduction band, whose electrons may hold the barrier up", "a negative interface energy may mean that the two crystals gain by reacting, or may come from where a free chemical potential was put in its range. The barrier is that of the arrangements found, and another search could give a different one", "the search could add or remove atoms at the chemical potentials given, as if from a reservoir, and the interface energy includes what that gained; had the two crystals been their only source, with pure elements left over, the same cells would give 0.32 J/m², or less if those elements reacted in turn"]}, "run_times": ["structure search with the learned potential PET-MAD, 2 runs (216 to 217 atoms): 1,408 to 1,448 s each on 16 vCPUs (AMD EPYC).", "r²SCAN relaxation in our DFT code, 2 runs (216 to 217 atoms): 587 to 724 s each on 16 vCPUs (Intel Xeon).", "r²SCAN single point in our DFT code (217 atoms): 1,053 s on 16 vCPUs (AMD EPYC).", "r²SCAN single point in our DFT code (216 atoms): 607 s on 16 vCPUs (Intel Xeon)."]}